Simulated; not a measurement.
{"formula": "KCuZnF6", "space_group": "Imma", "property": "refractive index and optical absorption", "method": {"name": "r²SCAN by independent particles, moved to HSE06's gap, without excitons, local fields, phonons or spin–orbit coupling", "program": "dft", "known_error": "We have no test on magnets, and in our tests on 54 other crystals with direct gaps over 1.2 eV, it missed the refractive index measured below the gap by 3% on average."}, "notes": ["The onsets share the error of HSE06's gap. In our tests on 44 magnetic insulators of 3d metals, HSE06 missed the measured gap, mostly an edge of absorption, by 0.7 eV on average, and was usually too wide.", "The remaining notes are on the crystal's structure and ground state.", "r²SCAN can choose the wrong magnetic order, or give one to a crystal that really has none."], "caution": "Some of these results are doubtful; see the notes after them.", "values": {"refractive_index_at_long_wavelengths": 1.66, "electronic_permittivity": 2.74, "refractive_index_at_589_nm": 1.76, "refractive_index_at_589_nm_by_polarisation": {"along a": 1.75, "along b": 1.78, "along c": 1.75}, "birefringence_at_long_wavelengths": 0.029, "birefringence_at_589_nm": 0.033, "abbe_number": null, "onset_of_direct_absorption_at_1_per_μm_eV": 2.84, "onset_above_band_gap_eV": 0.14, "onset_of_direct_absorption_at_10_per_μm_eV": 3.18, "direct_absorption_at_589_nm_per_μm": 0, "efficiency_of_an_ideal_solar_cell_0.5_μm_thick_by_direct_absorption_percent": 6.2}, "structure": {"cell": {"a": 7.066, "b": 7.193, "c": 10.226}, "sites": [["K", "4e", 0, 0.25, 0.603], ["Cu", "4a", 0, 0, 0], ["Zn", "4c", 0.25, 0.25, 0.25], ["F", "4e", 0, 0.25, 0.3327], ["F", "4e", 0, 0.25, 0.9453], ["F", "16j", 0.1922, 0.0405, 0.1236]], "relaxed_in": "r²SCAN", "starting_structure": "a calculated one from the Alexandria database"}, "ground_state": {"method": "r²SCAN", "program": "dft", "energy_above_hull_meV_per_atom": 9, "magnetic_order": "antiferromagnetic"}, "notes_on_the_results": {"notes": ["Every transition is moved up by 1.80 eV, which makes the least direct gap 2.71 eV, as in HSE06. That is also its band gap.", "The transition across r²SCAN's least direct gap is forbidden or nearly so: its Kane energy 2|p|²/m is under 0.01 eV. The first transition at that point whose mean Kane energy is 1 eV or more lies 1.37 eV higher.", "Some polarisation reaches 1 per μm at 2.82 eV, and at 2.99 eV all of them do, a spread of 0.17 eV. By axis, it is first reached at 2.82 eV along a, 2.99 eV along b and 2.98 eV along c.", "Up to 10 eV, the mean ε₂, smoothed by 0.1 eV, has peaks of 2.7 at 3.5 eV, 2.7 at 4.1 eV, 2.1 at 5.3 eV and 0.57 at 7.2 eV.", "The mean index rises by 0.1199 from 656 to 486 nm, for an Abbe number of 6.3, which doesn't count, since the crystal absorbs at or near those wavelengths.", "Sunlight (AM1.5G) offers 3.9 mA/cm² above the band gap of 2.71 eV, of which a film 500 nm thick on a mirror, with no reflection at its front, absorbs 2.8. With only the radiative loss of a perfect absorber with that gap, a film's efficiency would be 6.2%. That is as uncertain as the absorption near the edge.", "The shift exceeds the gap that it corrects, so the strength of the absorption near the edge is uncertain. Where that absorption is strong, the index is uncertain too, even at long wavelengths. In a magnet one shift for all transitions is crude, and those within an ion's own shell, which colour many such crystals, are missing.", "The remaining notes are on the crystal's structure and ground state.", "Without a U, the gap in r²SCAN of a compound with moments on an open d shell can be several times too narrow."]}, "run_times": {"this_property": ["HSE06 single point with band energies (36 atoms, 18 k-points, bands at 6 k-points, spin-polarised): 39 s on 32 vCPUs (AMD EPYC).", "r²SCAN single point with independent-particle optics (36 atoms, 72 k-points, 274 bands, k·p interpolation between the k-points, spin-polarised): 3.0 min on 16 vCPUs (Intel Xeon).", "r²SCAN single point with independent-particle optics (36 atoms, 72 k-points, 1 k-point for the optics, 47 empty bands, spin-polarised): 88 s on 16 vCPUs (Intel Xeon).", "Together these used 93 vCPU-minutes."]}}